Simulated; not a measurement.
{"formula": "C12H23NO6", "space_group": "P1", "property": "band gap under pressure", "method": {"name": "r²SCAN+rVV10, from cells of slightly less and more volume with the shape and atoms relaxed, at 0 K", "program": "dft", "known_error": "In our tests of r²SCAN on nine mostly stiff crystals without moments, the gap's dE/d ln V was on average 1.0 eV from the measured one and its dE/dP 7 meV per GPa, though a soft crystal's error per GPa can be many times that."}, "notes": ["Its molecules, chains or layers are only weakly bound to one another, so the modulus, and any slope per GPa, is rough.", "The remaining notes are on the crystal's structure and ground state.", "In a crystal of molecules, the gap in r²SCAN+rVV10 was typically 35 to 45% narrower than by G₀W₀ in our tests."], "caution": "Some of these results are doubtful; see the notes after them.", "structure": {"cell": {"a": 5.723, "b": 7.646, "c": 8.489, "alpha": 71.27, "beta": 86.24, "gamma": 85.94}, "sites": [["C", "1a", 0, 0, 0], ["C", "1a", 0.014, 0.4862, 0.8862], ["C", "1a", 0.1794, 0.1764, 0.7284], ["C", "1a", 0.2033, 0.5688, 0.3499], ["C", "1a", 0.2195, 0.2365, 0.3655], ["C", "1a", 0.2895, 0.3738, 0.4471], ["C", "1a", 0.5517, 0.3658, 0.4696], ["C", "1a", 0.6906, 0.9134, 0.2403], ["C", "1a", 0.7432, 0.2409, 0.0434], ["C", "1a", 0.7512, 0.0343, 0.0647], ["C", "1a", 0.7915, 0.8492, 0.5186], ["C", "1a", 0.8824, 0.3248, 0.8774], ["H", "1a", 0.0193, 0.8794, 0.9578], ["H", "1a", 0.0155, 0.5736, 0.3325], ["H", "1a", 0.0293, 0.2301, 0.3718], ["H", "1a", 0.1268, 0.9859, 0.0954], ["H", "1a", 0.2351, 0.6656, 0.4158], ["H", "1a", 0.317, 0.5704, 0.9135], ["H", "1a", 0.2945, 0.098, 0.4257], ["H", "1a", 0.2942, 0.6129, 0.2276], ["H", "1a", 0.2788, 0.2816, 0.2345], ["H", "1a", 0.3988, 0.8385, 0.8551], ["H", "1a", 0.5058, 0.9406, 0.274], ["H", "1a", 0.5924, 0.466, 0.5295], ["H", "1a", 0.5663, 0.3032, 0.0405], ["H", "1a", 0.6171, 0.693, 0.9037], ["H", "1a", 0.6168, 0.2281, 0.5424], ["H", "1a", 0.6418, 0.4032, 0.3467], ["H", "1a", 0.6091, 0.8741, 0.5582], ["H", "1a", 0.6272, 0.0095, 0.9821], ["H", "1a", 0.7117, 0.7666, 0.2487], ["H", "1a", 0.7646, 0.3775, 0.7742], ["H", "1a", 0.8258, 0.7006, 0.5398], ["H", "1a", 0.8328, 0.2609, 0.1455], ["H", "1a", 0.909, 0.8929, 0.5932], ["O", "1a", 0.1595, 0.341, 0.6097], ["O", "1a", 0.2383, 0.4538, 0.9054], ["O", "1a", 0.314, 0.0464, 0.7189], ["O", "1a", 0.4506, 0.7166, 0.931], ["O", "1a", 0.8387, 0.9525, 0.3501], ["O", "1a", 0.9096, 0.6336, 0.8818], ["N", "1a", 0.0316, 0.169, 0.8599]], "relaxed_in": "r²SCAN+rVV10", "starting_structure": "a measured one from the Crystallography Open Database"}, "values": {"gap_slope_with_pressure_meV_per_GPa": -55.6, "gap_slope_with_log_volume_eV": 0.68, "least_direct_gap_slope_with_log_volume_eV": 0.46, "hydrostatic_bulk_modulus_GPa": 12.2}, "ground_state": {"method": "r²SCAN+rVV10", "program": "dft", "energy_above_hull_meV_per_atom": 129, "band_gap_eV": 4.99, "magnetic_order": "none"}, "notes_on_the_results": {"notes": ["With 2% less and more volume (steps of 0.02 in ln V), and the shape and atoms relaxed, the pressure changes by +0.26 and −0.23 GPa, which is a bulk modulus of 12.2 GPa. Each 1% of volume changes a by 0.34%, b by 0.26% and c by 0.43%, and the angles too.", "The r²SCAN+rVV10 gap changes by −13 meV when squeezed and by +14 meV when stretched, so dE/d ln V is 0.68 eV and dE/dP is −55.6 meV per GPa.", "The least direct gap changes by −9 meV when squeezed and by +10 meV when stretched, so its dE/d ln V is 0.46 eV and its dE/dP is −37.8 meV per GPa.", "A slope of under 1 eV in the volume is within the method's error, so even its sign is unsure.", "The remaining notes are on the crystal's structure and ground state.", "Its volume ends 6% smaller than in the measured structure from which it began. The calculation leaves out thermal and zero-point expansion."]}, "run_times": {"this_property": ["r²SCAN+rVV10 relaxation in a fixed cell, 11 runs (42 atoms, 120 k-points): from 41 s (1 step) to 2.3 min (10 steps) on 16 vCPUs, summing to 18 min.", "r²SCAN+rVV10 single point with band energies, 3 runs (42 atoms, bands at 77 k-points): from 22 s (36 k-points) to 24 s (24 k-points) on 16 vCPUs (Intel Xeon), summing to 68 s.", "Together these used 5.1 vCPU-hours."]}}